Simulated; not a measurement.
{"formula": "Sc5CBi2Sb", "space_group": "P4/mmm", "property": "orbital make-up of the electronic states", "method": {"name": "r²SCAN, with Löwdin's projections of the states", "program": "our DFT code", "known_error": "In our tests on 61 crystals, our DFT code and VASP agreed within 0.05 eV on a centre and 1 point on a share nine times in ten, but another choice of orbitals often changes a share by 10 to 60% of itself, and typically moves a centre by 0.1 eV, or by 0.3 for an early metal's d and 0.7 for a metal's p."}, "notes": ["Our DFT code projects the states on free atoms' orbitals, made orthogonal by Löwdin's method, and our own script averages over energy, so counts and shares are approximate.", "A shell's centre is the mean energy of the middle 80% of its filled states, over all its element's atoms, and its marks are the means around their 10% and 90% points. Its count includes its share of the bonds, so a formally empty shell has one too.", "Energies are from the Fermi level, and states are counted down to −17 eV. A shell may have gaps between its marks, so its centre is a mean and needn't be a level. Weight in a distant band can pull a mark far out, and the centre too.", "Densities of states are of both spins, and are converged to about 5%, except beside narrow peaks and in dips. Those at the Fermi level are averaged over about 0.1 eV, so beside a steep edge they take in its tail.", "The rest of the states lies in shells that aren't named, such as most elements' outer s, or in no orbital, as between the atoms. Most metals' empty p shells aren't projected on, so their neighbours' counts and shares take in part of that weight.", "The d shell of Sc is wide enough to take in part of the neighbours' states, so its weight in the filled states and at the Fermi level can be too high.", "These states are calculated without spin–orbit coupling, which would split Bi 6p and Sb 5p."], "caution": "The crystal's structure or ground state is in some doubt; see the notes after the results.", "values": {"filled_shells": {"Sc 3d": {"electrons_per_atom": 1.8, "centre_eV": -2.47, "lower_mark_eV": null, "upper_mark_eV": -0.2}, "C 2p": {"electrons_per_atom": 3.5, "centre_eV": -3.11, "lower_mark_eV": -4.7, "upper_mark_eV": -2.0}, "Bi 6s": {"electrons_per_atom": 1.7, "centre_eV": -11.78, "lower_mark_eV": -12.2, "upper_mark_eV": -10.6}, "Bi 6p": {"electrons_per_atom": 3.9, "centre_eV": -3.34, "lower_mark_eV": -4.7, "upper_mark_eV": -2.2}, "Sb 5s": {"electrons_per_atom": 1.6, "centre_eV": -9.56, "lower_mark_eV": -9.8, "upper_mark_eV": -8.5}, "Sb 5p": {"electrons_per_atom": 4.2, "centre_eV": -2.63, "lower_mark_eV": -4.3, "upper_mark_eV": -1.7}}, "states_at_the_fermi_level_per_eV_per_atom": 0.66, "mean_states_per_eV_per_atom_in_ranges_from_the_fermi_level": {"−1.5 to 0 eV": 0.21, "−0.3 to 0 eV": 0.56, "0 to 0.3 eV": 0.62, "0 to 1.5 eV": 1.09}, "shares_at_the_fermi_level_percent": {"Sc 3d": 90, "Bi 6p": 2, "Sb 5p": 1, "C 2p": 1, "the rest": 6}, "states_at_the_fermi_level_per_eV_per_atom_of_its_element": {"Sc 3d": 1.07, "C 2p": 0.063, "Bi 6s": 0.005, "Bi 6p": 0.067, "Sb 5s": 0.002, "Sb 5p": 0.067}}, "structure": {"cell": {"a": 4.42, "c": 10.502}, "sites": [["Sc", "1a", 0, 0, 0], ["Sc", "2e", 0, 0.5, 0.5], ["Sc", "2h", 0.5, 0.5, 0.2776], ["C", "1d", 0.5, 0.5, 0.5], ["Bi", "2g", 0, 0, 0.2875], ["Sb", "1c", 0.5, 0.5, 0]], "relaxed_in": "r²SCAN", "starting_structure": "a calculated one from the Alexandria database"}, "ground_state": {"method": "r²SCAN", "program": "our DFT code", "energy_above_hull_meV_per_atom": 26, "magnetic_order": "ferromagnetic", "kind_of_order_is_decided_in_this_method": false}, "notes_on_the_results": {"notes": ["Part of Sc 3d lies far down, among the s bands, which pull its lower mark down to −6.9 eV, so that isn't given as a value.", "Within 1.5 eV of the Fermi level the density of states, per eV and atom and averaged over about 0.1 eV, is highest (1.80) at +1.35 eV. Within 1.5 eV of the Fermi level it is lowest (0.057) at −0.80 eV.", "The remaining notes are on the crystal's structure and ground state.", "The magnetic order is undecided, since the lowest states are too close to rank with confidence. DFT often gives a metal weak moments that the real one lacks, so this one's may not be real."]}, "run_times": {"this_property": ["Our DFT code, r²SCAN single point with density of states (9 atoms, 256 k-points, 1,575-point k-mesh for the density of states, spin-polarised): 32 s on 16 vCPUs (AMD EPYC)."]}}